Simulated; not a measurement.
{"formula": "Na6Si3OS8", "space_group": "P2_1/c", "property": "relaxed structure and ground state", "method": {"name": "r²SCAN+rVV10", "program": "dft", "in_general": "The crystal is relaxed with density functional theory in a plane-wave PAW code, using r²SCAN+rVV10, with spin. That is r²SCAN, a meta-GGA functional, with the nonlocal rVV10 term for dispersion forces. DFT starts from a learned potential's guess (PET-MAD or PET-OMat) where that lies near the starting structure, and from the starting structure too where the guess goes far. A few collinear magnetic orders are tried wherever a moment survives, and the relaxation keeps the starting symmetry unless such an order lowers it. All this is at 0 K, for perfectly ordered crystals, without zero-point energy, spin–orbit coupling or a Hubbard U."}, "values": {"volume_Å3_per_atom": 21.35, "density_g_per_cm3": 2.14, "formation_energy_eV_per_atom": -1.378, "cohesive_energy_eV_per_atom": 4.08, "band_gap_eV": 4.1, "least_direct_gap_eV": 4.12, "magnetic_order": "none"}, "structure": {"cell": {"a": 6.743, "b": 14.239, "c": 17.339, "beta": 112.61}, "sites": [["Na", "4e", 0.0099, 0.0748, 0.0907], ["Na", "4e", 0.0681, 0.65, 0.8604], ["Na", "4e", 0.1068, 0.1882, 0.3291], ["Na", "4e", 0.278, 0.0616, 0.5296], ["Na", "4e", 0.3464, 0.5038, 0.2916], ["Na", "4e", 0.4577, 0.1697, 0.9875], ["Si", "4e", 0.1946, 0.6436, 0.6511], ["Si", "4e", 0.3055, 0.644, 0.1243], ["Si", "4e", 0.4836, 0.2332, 0.1739], ["O", "4e", 0.189, 0.7436, 0.1295], ["S", "4e", 0.0846, 0.5391, 0.122], ["S", "4e", 0.1006, 0.1133, 0.8421], ["S", "4e", 0.2017, 0.2467, 0.0688], ["S", "4e", 0.2452, 0.6777, 0.3409], ["S", "4e", 0.2889, 0.5593, 0.5731], ["S", "4e", 0.4062, 0.1414, 0.2593], ["S", "4e", 0.4203, 0.637, 0.0294], ["S", "4e", 0.4441, 0.6265, 0.7765]], "relaxed_in": "r²SCAN+rVV10", "starting_structure": "a measured one from the Crystallography Open Database", "before_relaxation": {"space_group": "P2_1/c", "cell": {"a": 6.801, "b": 14.341, "c": 17.514, "beta": 112.29}, "sites": [["Na", "4e", 0.0116, 0.0765, 0.0881], ["Na", "4e", 0.0699, 0.6512, 0.8616], ["Na", "4e", 0.1075, 0.186, 0.327], ["Na", "4e", 0.2742, 0.0625, 0.5278], ["Na", "4e", 0.3455, 0.5009, 0.2918], ["Na", "4e", 0.4573, 0.1704, 0.9873], ["Si", "4e", 0.1939, 0.6462, 0.6509], ["Si", "4e", 0.3045, 0.6436, 0.1243], ["Si", "4e", 0.4916, 0.2331, 0.1772], ["O", "4e", 0.186, 0.7423, 0.1277], ["S", "4e", 0.0889, 0.539, 0.1229], ["S", "4e", 0.0972, 0.1156, 0.8424], ["S", "4e", 0.2138, 0.2475, 0.0738], ["S", "4e", 0.2456, 0.6774, 0.3407], ["S", "4e", 0.2883, 0.5613, 0.5746], ["S", "4e", 0.4139, 0.1415, 0.2609], ["S", "4e", 0.4199, 0.6358, 0.0308], ["S", "4e", 0.4365, 0.6293, 0.7738]]}}, "measured": ["The calculation began from the structure of COD 7044187 (Wu et al., Dalton Trans., 2017, doi:10.1039/C7DT03125D)."], "notes_on_the_results": {"notes": ["Relaxed Na₆Si₃OS₈: space group P2_1/c, 72 atoms in the primitive cell, 21.35 Å³ per atom, 2.14 g/cm³", "Neighbours: Na1 and Na4 have 6 S at 2.78 to 3.29 Å [NaS₆ octahedron, uneven bonds, angles 65 to 102°]. Na2 has 6 S at 2.80 to 3.39 Å [1 more S at 3.90 Å]. Na3 has 1 O at 2.49 Å, 5 S at 2.78 to 3.27 Å and 2 Si at 3.24 Å. Na5 has 6 S at 2.72 to 2.92 Å [NaS₆ octahedron, angles 74 to 105°]. Na6 has 5 S at 2.81 to 2.92 Å [distorted NaS₅ square pyramid]. Si1 and Si2 have 1 O at 1.64 to 1.65 Å and 3 S at 2.07 to 2.20 Å [SiOS₃ tetrahedron, angles 104 to 117°]. Si3 has 4 S at 2.08 to 2.18 Å [SiS₄ tetrahedron, angles 105 to 118°]. O has 2 Si at 1.64 and 1.65 Å (152° apart) and 1 Na at 2.49 Å. S1, S2, S4 and S7 have 1 Si at 2.07 to 2.10 Å and 5 Na at 2.72 to 3.29 Å. S3 and S5 have 1 Si at 2.08 Å and 4 Na at 2.78 to 2.95 Å. S6 has 2 Si at 2.18 and 2.20 Å (105° apart) and 3 Na (1 at 2.80, 1 at 2.92 and 1 at 3.25 Å). S8 has 2 Si at 2.16 and 2.19 Å (105° apart) and 3 Na (1 at 2.85, 1 at 3.29 and 1 at 3.39 Å). The shortest Si–Si distance is 3.19 Å and Na–Na 3.50 Å.", "Formation energy: −1.378 eV per atom, from bcc Na (space group Im-3m), Si (space group Fd-3m), O₂ molecules and orthorhombic S₈ (space group Fddd).", "Magnetism: no moments survive from a start with parallel spins.", "Band gap (r²SCAN+rVV10): 4.10 eV, indirect, from the zone-boundary point k = (0.5, 0, 0) to Γ. The least direct gap is 4.12 eV, at the zone-boundary point k = (0.5, 0, 0). Here k is in the reciprocal axes of the conventional cell."]}, "run_times": {"this_calculation": ["The learned potential PET-MAD, first guess at the structure, which DFT may not use (72 atoms): 26 s on 4 vCPUs (AMD EPYC).", "r²SCAN+rVV10 single point, 2 runs (72 atoms): 22 s (8 k-points, spin-polarised) and 69 s (36 k-points) on 16 vCPUs (AMD EPYC).", "r²SCAN+rVV10 relaxation (72 atoms, 8 k-points, 6 steps): 42 s on 16 vCPUs (AMD EPYC).", "r²SCAN+rVV10 single point with band energies, 3 runs (72 atoms, 8 k-points): from 56 s (bands at 36 k-points) to 72 s (bands at 15 k-points) on 16 vCPUs, summing to 3.2 min.", "Together these used 89 vCPU-minutes."]}}